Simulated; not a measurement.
{"material": "Hf0.5Zr0.5O2 with Ta on 12.5% of the cation sites and N on 6.25% of the anion sites, stress-free", "series": ["Hf0.5Zr0.5O2 with 4 X on cation sites and 4 N on anion sites, in a cell of 32 formula units, stress-free: the element X changes", "Hf0.5Zr0.5O2 with n Ta on cation sites and n N on anion sites, in a cell of 32 formula units, stress-free: the number n changes", "Fluorite oxides with 4 Ta on cation sites and 4 N on anion sites, in a cell of 32 formula units, stress-free: the host changes"], "method": "Plane-wave PAW DFT in our DFT code, with static nuclei, in a neutral periodic cell of 32 formula units, Hf14Zr14Ta4O60N4. Structures were searched with the learned potential PET-MAD, which also proposed the steps, and relaxed on r²SCAN+rVV10's forces at the k-point (¼, ¼, ¼). Values in r²SCAN, PBEsol and LDA are each relaxed again in that functional, on its own lattice, and HSE06's are single points on the r²SCAN+rVV10 structures. Energies, gaps and charges are taken on four k-points that include Γ, after a search for lower electronic states, which also tries spin in the main method, and in the others if the gap is narrow. A gap is between the last filled and the first empty level there, a defect's included. The smooth cutoff is centred at 570 eV, or 510 eV in HSE06. The cell's edges are free and its angles held, but for the monoclinic phase's own. The polar phase's long axis is a, its polar and spacer layers alternate along b, and its polar axis is c. Space groups are those of the pure oxides. Each phase was tested for a plateau by relaxing its atoms further, towards 0.001 eV/Å, and then its cell if they moved, and any fall of over 0.5 meV per formula unit was kept. The cations are in one fixed quasi-random arrangement. Coordinations are Hoppe's effective ones, with their weighted bond lengths. PET-MAD tried each compensating vacancy or guest anion on each site in turn, separately in each stress-free phase. The search for the tetragonal phase leans against forms in which Hf and Zr lose their eighth bond, and of two searches for a sevenfold phase, one that keeps it whole is preferred to one that half collapses. Two cells' levels are lined up by the mean electrostatic potential at their O atoms. There is no vibrational, surface or interface energy.", "known_errors": ["The checks against measurements give mean differences, for r²SCAN+rVV10 unless another method is named. Our marks were set beforehand. A value's is in brackets, and changes between compositions or stresses have to be within 50% of their size, with 80% going the right way.", "The polar phase's lattice constants, against measured ones of HfO2 with Ce, Y or Zr and of ZrO2: 0.6% off on 16 values (mark 1%). This met our marks.", "The HSE06 gap, against a film of Hf0.5Zr0.5O2: 6% too high on 1 value (mark 10%). This met our marks.", "The tetragonal phase's energy over the monoclinic's at 0 K, against the heats of that change in hot HfO2 and ZrO2: 28% too high on 2 values (mark 30%); the change is 98% off. This missed our marks.", "Whether the dopants with which one lab found a high remanent polarisation (Y, La, Sr, Ba, Nd, Sm and Er) favour polar over monoclinic HfO2, at 6.25%, more than those with a low one (Al, Ga, In, Mg, Co and Ni): 42 of 42 pairs go the right way. This met our marks. The order within either group wasn't tested.", "Which way HfO2's phases move with more Y, Sr, Ba, Mg or Ce, against experiment: 5 of 6 go the right way. This met our marks. The wrong one is Mg's.", "Other dopants weren't checked, nor the effects of vacancies or strain.", "VASP's r²SCAN+rVV10 differs by 6% on 23 energies (of 36 meV per formula unit on average).", "In undoped crystals, on 33 energies (of 47 meV per formula unit on average), the differences from the RPA are 6% for r²SCAN+rVV10, 33% for r²SCAN, 13% for PBEsol, 35% for LDA and 50% for HSE06.", "A doped cell's stress-free phases are searched twice, the second time harder. So a lower form may remain.", "Another quasi-random arrangement of the dopants changed 84 energies between phases by 24% on average, and 28 meV per formula unit at most."], "doubts": ["Some of these results are doubtful; see the notes after them."], "energy_over_the_polar_phase_meV_per_formula_unit": {"monoclinic (P2₁/c)": {"r²SCAN+rVV10": -51.1, "r²SCAN": -68.0, "PBEsol": -68.6, "LDA": -57.4, "HSE06": -79.4, "methods_agree_on_the_sign": "yes"}, "antipolar orthorhombic (Pbca)": {"r²SCAN+rVV10": -9.4, "r²SCAN": -5.6, "PBEsol": -7.4, "LDA": -9.0, "HSE06": -3.6, "methods_agree_on_the_sign": "yes"}, "tetragonal (P4₂/nmc)": {"r²SCAN+rVV10": 54.6, "r²SCAN": 52.6, "PBEsol": 54.3, "LDA": 50.5, "HSE06": 52.5, "methods_agree_on_the_sign": "yes"}, "non-polar orthorhombic (Pbcn)": {"r²SCAN+rVV10": 70.8, "r²SCAN": 30.0, "PBEsol": 76.4, "HSE06": 11.2, "methods_agree_on_the_sign": "yes among these, but there is no value in LDA"}}, "lowest_of_these": {"r²SCAN+rVV10": "monoclinic", "r²SCAN": "monoclinic", "PBEsol": "monoclinic", "LDA": "monoclinic", "HSE06": "monoclinic"}, "r²SCAN+rVV10_over_the_polar_phase_in_two_other_quasi_random_arrangements_searched_once_meV_per_formula_unit": [{"monoclinic": -51.5, "antipolar": -15.9, "tetragonal": 52.5, "Pbcn": 70.4}, {"monoclinic": -50.2, "antipolar": -9.9, "tetragonal": 41.8, "Pbcn": 63.8}], "changes": {"from": "Hf0.5Zr0.5O2, stress-free", "the monoclinic (P2₁/c) phase's energy over the polar phase's, in meV per formula unit": {"r²SCAN+rVV10": -12.2, "r²SCAN": -12.3, "PBEsol": -12.2, "LDA": -13.2, "HSE06": -13.8, "methods_agree_on_the_sign": "yes"}, "the antipolar orthorhombic (Pbca) phase's energy over the polar phase's, in meV per formula unit": {"r²SCAN+rVV10": 7.4, "r²SCAN": 7.4, "PBEsol": 6.6, "LDA": 6.9, "HSE06": 6.9, "methods_agree_on_the_sign": "yes"}, "the tetragonal (P4₂/nmc) phase's energy over the polar phase's, in meV per formula unit": {"r²SCAN+rVV10": 0.7, "r²SCAN": -3.8, "PBEsol": 3.8, "LDA": 11.3, "HSE06": -1.7, "methods_agree_on_the_sign": "no"}, "the non-polar orthorhombic (Pbcn) phase's energy over the polar phase's, in meV per formula unit": {"r²SCAN+rVV10": -17.5, "r²SCAN": -16.5, "PBEsol": -9.1, "HSE06": -8.3, "methods_agree_on_the_sign": "yes among these, but there is no value in LDA"}, "the polar phase's gap, in eV": {"r²SCAN+rVV10": -1.07, "r²SCAN": -1.05, "PBEsol": -0.94, "LDA": -0.98, "HSE06": -1.28, "methods_agree_on_the_sign": "yes"}, "the polar phase's last filled and first empty levels, in eV": {"HSE06": [0.83, -0.45]}}, "phases": {"polar orthorhombic (Pca2₁)": {"search": "PET-MAD relaxed 251 starts, of which 251 kept this phase, and r²SCAN+rVV10 refined 18.", "r²SCAN+rVV10": {"a_b_c_A": [5.238, 5.018, 5.055], "volume_per_cation_site_A3": 33.22, "by_element": {"Ta": {"coordination": 6.6, "bond_A": 2.07, "bader_charge_e": 2.93}, "Hf": {"coordination": 6.8, "bond_A": 2.133, "bader_charge_e": 2.72}, "Zr": {"coordination": 6.7, "bond_A": 2.147, "bader_charge_e": 2.68}, "O": {"coordination": 3.4, "bond_A": 2.13, "bader_charge_e": -1.35}, "N": {"coordination": 3.7, "bond_A": 2.102, "bader_charge_e": -1.63}}, "mean_anion_shifts_from_fluorite_A": {"tetragonal_along_a": 0.356, "polar_along_c": 0.286, "antipolar_along_c": 0.282}, "rms_shift_from_the_pure_phase_A": 0.06}, "r²SCAN": {"a_b_c_A": [5.254, 5.03, 5.07]}, "PBEsol": {"a_b_c_A": [5.229, 5.013, 5.048]}, "LDA": {"a_b_c_A": [5.184, 4.977, 5.007]}, "gap_eV": {"r²SCAN+rVV10": 3.51, "r²SCAN": 3.53, "PBEsol": 3.09, "LDA": 3.07, "HSE06": 4.44}, "lowest_sites_found": [{"what": "N", "bonded_sites": ["Hf", "Hf", "Ta", "Ta"], "nearest_dopant_A": 2.1}, {"what": "N", "bonded_sites": ["Hf", "Ta", "Ta", "Zr"], "nearest_dopant_A": 2.1}, {"what": "N", "bonded_sites": ["Ta", "Ta", "Zr", "Zr"], "nearest_dopant_A": 2.2}, {"what": "N", "bonded_sites": ["Hf", "Ta", "Zr", "Zr"], "nearest_dopant_A": 2.1}]}, "monoclinic (P2₁/c)": {"search": "PET-MAD relaxed 251 starts, of which 251 kept this phase, and r²SCAN+rVV10 refined 18.", "r²SCAN+rVV10": {"a_b_c_A": [5.281, 5.096, 5.176], "angles_deg": [90.0, 90.0, 99.3], "volume_per_cation_site_A3": 34.37, "by_element": {"Ta": {"coordination": 6.7, "bond_A": 2.072, "bader_charge_e": 2.93}, "Hf": {"coordination": 6.7, "bond_A": 2.128, "bader_charge_e": 2.71}, "Zr": {"coordination": 6.7, "bond_A": 2.14, "bader_charge_e": 2.67}, "O": {"coordination": 3.4, "bond_A": 2.126, "bader_charge_e": -1.34}, "N": {"coordination": 3.8, "bond_A": 2.12, "bader_charge_e": -1.65}}}, "r²SCAN": {"a_b_c_A": [5.309, 5.117, 5.175], "angles_deg": [90.0, 90.0, 99.5]}, "PBEsol": {"a_b_c_A": [5.281, 5.096, 5.167], "angles_deg": [90.0, 90.0, 99.7]}, "LDA": {"a_b_c_A": [5.232, 5.054, 5.133], "angles_deg": [90.0, 90.0, 99.7]}, "gap_eV": {"r²SCAN+rVV10": 3.59, "r²SCAN": 3.63, "PBEsol": 3.14, "LDA": 3.09, "HSE06": 4.54}, "last_filled_and_first_empty_levels'_shifts_from_the_polar_phase_eV": {"HSE06": [-0.14, -0.04]}, "lowest_sites_found": [{"what": "N", "bonded_sites": ["Hf", "Hf", "Ta", "Ta"], "nearest_dopant_A": 2.1}, {"what": "N", "bonded_sites": ["Hf", "Ta", "Ta", "Zr"], "nearest_dopant_A": 2.1}, {"what": "N", "bonded_sites": ["Ta", "Ta", "Zr", "Zr"], "nearest_dopant_A": 2.2}, {"what": "N", "bonded_sites": ["Hf", "Ta", "Zr", "Zr"], "nearest_dopant_A": 2.2}]}, "antipolar orthorhombic (Pbca)": {"search": "PET-MAD relaxed 251 starts, of which 251 kept this phase, and r²SCAN+rVV10 refined 18.", "r²SCAN+rVV10": {"a_b_c_A": [5.224, 4.993, 5.058], "volume_per_cation_site_A3": 32.98, "by_element": {"Ta": {"coordination": 6.8, "bond_A": 2.076, "bader_charge_e": 2.94}, "Hf": {"coordination": 6.8, "bond_A": 2.135, "bader_charge_e": 2.72}, "Zr": {"coordination": 6.8, "bond_A": 2.15, "bader_charge_e": 2.67}, "N": {"coordination": 3.8, "bond_A": 2.105, "bader_charge_e": -1.63}, "O": {"coordination": 3.4, "bond_A": 2.133, "bader_charge_e": -1.35}}}, "r²SCAN": {"a_b_c_A": [5.233, 5.007, 5.072]}, "PBEsol": {"a_b_c_A": [5.217, 4.988, 5.052]}, "LDA": {"a_b_c_A": [5.178, 4.95, 5.01]}, "gap_eV": {"r²SCAN+rVV10": 3.27, "r²SCAN": 3.28, "PBEsol": 2.84, "LDA": 2.82, "HSE06": 4.2}, "last_filled_and_first_empty_levels'_shifts_from_the_polar_phase_eV": {"HSE06": [0.1, -0.14]}, "lowest_sites_found": [{"what": "N", "bonded_sites": ["Ta", "Zr", "Zr", "Zr"], "nearest_dopant_A": 2.2}, {"what": "N", "bonded_sites": ["Hf", "Hf", "Ta", "Ta"], "nearest_dopant_A": 2.2}, {"what": "N", "bonded_sites": ["Hf", "Ta", "Ta", "Zr"], "nearest_dopant_A": 2.2}, {"what": "N", "bonded_sites": ["Ta", "Ta", "Zr", "Zr"], "nearest_dopant_A": 2.2}]}, "tetragonal (P4₂/nmc)": {"search": "PET-MAD relaxed 291 starts, of which 257 kept this phase, and r²SCAN+rVV10 refined 18.", "r²SCAN+rVV10": {"a_b_c_A": [5.2, 5.05, 5.075], "volume_per_cation_site_A3": 33.32, "by_element": {"Ta": {"coordination": 5.4, "bond_A": 2.007, "bader_charge_e": 2.9}, "Hf": {"coordination": 6.6, "bond_A": 2.135, "bader_charge_e": 2.73}, "Zr": {"coordination": 6.6, "bond_A": 2.15, "bader_charge_e": 2.69}, "O": {"coordination": 3.2, "bond_A": 2.129, "bader_charge_e": -1.35}, "N": {"coordination": 3.0, "bond_A": 2.056, "bader_charge_e": -1.64}}, "rms_shift_from_the_pure_phase_A": 0.21, "share_of_Hf_and_Zr_with_eight_bonds_of_those_that_vacancies_allow": 0.79}, "r²SCAN": {"a_b_c_A": [5.229, 5.064, 5.086]}, "PBEsol": {"a_b_c_A": [5.182, 5.043, 5.071]}, "LDA": {"a_b_c_A": [5.121, 5.005, 5.033]}, "gap_eV": {"r²SCAN+rVV10": 3.81, "r²SCAN": 3.81, "PBEsol": 3.38, "LDA": 3.36, "HSE06": 4.78}, "last_filled_and_first_empty_levels'_shifts_from_the_polar_phase_eV": {"HSE06": [-0.15, 0.19]}, "lowest_sites_found": [{"what": "N", "bonded_sites": ["Hf", "Ta", "Zr", "Zr"], "nearest_dopant_A": 2.1}, {"what": "N", "bonded_sites": ["Hf", "Hf", "Ta", "Ta"], "nearest_dopant_A": 2.1}, {"what": "N", "bonded_sites": ["Hf", "Ta", "Ta", "Zr"], "nearest_dopant_A": 2.1}, {"what": "N", "bonded_sites": ["Hf", "Ta", "Zr", "Zr"], "nearest_dopant_A": 2.1}]}, "non-polar orthorhombic (Pbcn)": {"search": "PET-MAD relaxed 251 starts, of which 249 kept this phase, and r²SCAN+rVV10 refined 18.", "r²SCAN+rVV10": {"a_b_c_A": [5.663, 4.944, 5.175], "volume_per_cation_site_A3": 36.22, "by_element": {"Ta": {"coordination": 5.5, "bond_A": 1.998, "bader_charge_e": 2.92}, "Hf": {"coordination": 5.8, "bond_A": 2.083, "bader_charge_e": 2.73}, "Zr": {"coordination": 5.7, "bond_A": 2.098, "bader_charge_e": 2.7}, "O": {"coordination": 2.9, "bond_A": 2.082, "bader_charge_e": -1.35}, "N": {"coordination": 2.6, "bond_A": 2.001, "bader_charge_e": -1.63}}}, "r²SCAN": {"a_b_c_A": [5.721, 4.93, 5.204]}, "PBEsol": {"a_b_c_A": [5.674, 4.934, 5.172]}, "gap_eV": {"r²SCAN+rVV10": 4.0, "r²SCAN": 3.92, "PBEsol": 3.54, "HSE06": 4.91}, "last_filled_and_first_empty_levels'_shifts_from_the_polar_phase_eV": {"HSE06": [-0.12, 0.35]}, "lowest_sites_found": [{"what": "N", "bonded_sites": ["Hf", "Hf", "Ta"], "nearest_dopant_A": 2.0}, {"what": "N", "bonded_sites": ["Hf", "Ta", "Ta"], "nearest_dopant_A": 2.0}, {"what": "N", "bonded_sites": ["Hf", "Ta", "Zr"], "nearest_dopant_A": 2.0}, {"what": "N", "bonded_sites": ["Hf", "Ta", "Zr"], "nearest_dopant_A": 2.0}]}}, "r²SCAN+rVV10_structure_of_the_polar_phase": {"cell_A": [[10.475, 0.0, 0.0], [0.0, 10.036, 0.0], [0.0, 0.0, 10.111]], "fractional_positions": {"Ta": "0.0116 0.0152 0.0041; 0.2385 0.5140 0.2524; 0.5119 0.5193 0.5002; 0.4858 0.7308 0.7415", "Hf": "0.0165 0.0088 0.5003; 0.9825 0.2410 0.7469; 0.0144 0.5081 0.4986; 0.9839 0.7433 0.2520; 0.2661 0.2436 0.5029; 0.2693 0.7340 0.4977; 0.4868 0.2448 0.2546; 0.4841 0.2407 0.7501; 0.5177 0.5076 0.9992; 0.4816 0.7376 0.2474; 0.7325 0.0072 0.7509; 0.7679 0.2380 0.9998; 0.7638 0.2424 0.5019; 0.7657 0.7443 0.0035", "Zr": "0.9842 0.2392 0.2499; 0.0156 0.5071 0.0015; 0.9845 0.7413 0.7488; 0.2369 0.0069 0.2526; 0.2352 0.0056 0.7505; 0.2659 0.2431 0.0004; 0.2349 0.5092 0.7466; 0.2671 0.7434 0.9953; 0.5145 0.0073 0.0021; 0.5149 0.0070 0.4992; 0.7364 0.0110 0.2482; 0.7347 0.5077 0.2507; 0.7315 0.5103 0.7482; 0.7627 0.7402 0.5021", "O": "0.1366 0.1407 0.1251; 0.1170 0.1440 0.3772; 0.1335 0.1452 0.6272; 0.1091 0.1429 0.8802; 0.0698 0.4120 0.1830; 0.1840 0.4097 0.4241; 0.0665 0.4087 0.6756; 0.1845 0.4112 0.9316; 0.1411 0.6418 0.1304; 0.1174 0.6404 0.3725; 0.1306 0.6461 0.6229; 0.1164 0.6460 0.8769; 0.0668 0.9085 0.1728; 0.1835 0.9080 0.4294; 0.0673 0.9108 0.6804; 0.1827 0.9145 0.9337; 0.3860 0.1136 0.1290; 0.3665 0.1119 0.3773; 0.3836 0.1037 0.6268; 0.3643 0.1068 0.8773; 0.3144 0.3495 0.1895; 0.4380 0.3436 0.4434; 0.3129 0.3343 0.6860; 0.4340 0.3402 0.9316; 0.3801 0.6022 0.1208; 0.3709 0.6072 0.8717; 0.3204 0.8426 0.1736; 0.4306 0.8419 0.4238; 0.3210 0.8356 0.6825; 0.4361 0.8389 0.9229; 0.6326 0.1501 0.1270; 0.6164 0.1472 0.3768; 0.6327 0.1404 0.6270; 0.6168 0.1447 0.8760; 0.5642 0.4127 0.1814; 0.6800 0.4134 0.4331; 0.5641 0.4060 0.6756; 0.6830 0.4122 0.9329; 0.6330 0.6455 0.1240; 0.6133 0.6442 0.3747; 0.6117 0.6494 0.8748; 0.5664 0.9109 0.1816; 0.6840 0.9120 0.4352; 0.5628 0.9026 0.6854; 0.6863 0.9128 0.9337; 0.8659 0.1068 0.3779; 0.8827 0.1044 0.6245; 0.8687 0.1029 0.8715; 0.8173 0.3424 0.1775; 0.9298 0.3409 0.4320; 0.8147 0.3374 0.6811; 0.9324 0.3422 0.9256; 0.8868 0.6087 0.1260; 0.8672 0.6055 0.3758; 0.8843 0.6037 0.6256; 0.8643 0.6140 0.8769; 0.8142 0.8352 0.1865; 0.9366 0.8402 0.4303; 0.8173 0.8403 0.6845; 0.9369 0.8511 0.9389", "N": "0.3675 0.5958 0.3699; 0.3862 0.6029 0.6237; 0.6261 0.6448 0.6252; 0.8883 0.1015 0.1203"}}, "notes_on_the_results": {"doubts": ["In LDA, the Pbcn phase relaxed to a structure nearer to the polar phase. It ended 0.06 Å rms from the pure polar phase, with 0 atoms over 0.7 Å from its sites, and 1% of the way to another variant of it."]}, "run_times": ["one phase's search with PET-MAD, and its r²SCAN+rVV10 relaxations in our DFT code, 20 runs (96 atoms): 991 to 7,423 s each on 8 vCPUs (AMD EPYC, AMD EPYC 9755, Intel Xeon, Intel Xeon Platinum 8488C).", "tighter r²SCAN+rVV10 relaxations of the phases in our DFT code, 16 runs (96 atoms): 60 to 343 s each on 8 vCPUs (AMD EPYC 9755, Intel Xeon 6975P-C).", "r²SCAN+rVV10 single points in our DFT code, with a search for lower electronic states and Bader charges (96 atoms): 1,931 s on 8 vCPUs (AMD EPYC 9755).", "the phases, bands and saddle relaxed again in r²SCAN, in our DFT code, with steps from PET-MAD (96 atoms): 3,031 s on 8 vCPUs (Intel Xeon 6975P-C).", "tighter r²SCAN relaxations of the phases in our DFT code (96 atoms): 393 s on 8 vCPUs (AMD EPYC 9755).", "r²SCAN single points in our DFT code, with a search for lower electronic states (96 atoms): 1,057 s on 8 vCPUs (Intel Xeon 6975P-C).", "the phases, bands and saddle relaxed again in PBEsol, in our DFT code, with steps from PET-MAD (96 atoms): 1,518 s on 8 vCPUs (AMD EPYC 9755).", "tighter PBEsol relaxations of the phases in our DFT code (96 atoms): 516 s on 8 vCPUs (Intel Xeon Platinum 8488C).", "PBEsol single points in our DFT code, with a search for lower electronic states (96 atoms): 212 s on 8 vCPUs (AMD EPYC 9755).", "the phases, bands and saddle relaxed again in LDA, in our DFT code, with steps from PET-MAD (96 atoms): 2,354 s on 8 vCPUs (AMD EPYC 9755).", "tighter LDA relaxations of the phases in our DFT code (96 atoms): 163 s on 8 vCPUs (AMD EPYC 9755).", "LDA single points in our DFT code, with a search for lower electronic states (96 atoms): 176 s on 8 vCPUs (AMD EPYC 9755).", "HSE06 single points in our DFT code, with a search for lower electronic states, 2 runs (96 atoms): 79 to 105 s each on one H100.", "r²SCAN+rVV10 single points in our DFT code, with a search for lower electronic states, 3 runs (96 atoms): 246 to 394 s each on 8 vCPUs (AMD EPYC 9755)."]}